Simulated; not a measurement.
{"formula": "ZnTi(SO4)3", "space_group": "R3c", "property": "Bader charges", "method": {"name": "r²SCAN, with Bader's analysis of the density", "program": "our DFT code", "known_error": "In our tests on over 100 crystals, our DFT code's and VASP's mean charges of an element differed by 0.01 e in the median, and by about 0.3 e at most, in perchlorates, where our DFT code's match a calculation with all the electrons."}, "notes": ["Sites are numbered by element in the order of the structure's list, and are given only where an element's atoms differ by 0.05 e or more.", "A Bader charge is not an oxidation state: in a salt it's usually smaller, and in an alloy it also counts how the atoms share the space.", "Our own script averages the atoms' charges, and gives any maximum of the density on a bond between two like atoms of a non-metal or metalloid to those atoms.", "The remaining notes are on the crystal's structure and ground state.", "The gap in r²SCAN is typically 20 to 30% too narrow, by our tests."], "caution": "The crystal's structure or ground state is in some doubt; see the notes after the results.", "values": {"mean_charges_e": {"Zn": 1.54, "Ti": 2.45, "S": 4.14, "O": -1.37}, "charges_of_unlike_sites_e": {"O1": -1.39, "O2": -1.34, "O3": -1.39, "O4": -1.35}, "mean_basin_volumes_Å3": {"Zn": 8.7, "Ti": 6.9, "S": 3.4, "O": 15.6}}, "structure": {"cell": {"a": 8.233, "c": 23.544}, "sites": [["Zn", "6a", 0, 0, 0.0058], ["Ti", "6a", 0, 0, 0.2018], ["S", "18b", -0.0035, 0.2861, 0.1033], ["O", "18b", 0.0785, 0.2272, 0.0591], ["O", "18b", 0.0653, 0.2146, 0.7492], ["O", "18b", 0.1208, 0.4772, 0.1209], ["O", "18b", 0.1785, 0.4498, 0.8199]], "relaxed_in": "r²SCAN", "starting_structure": "a calculated one from the Materials Project"}, "ground_state": {"method": "r²SCAN", "program": "our DFT code", "energy_above_hull_meV_per_atom": 0, "magnetic_order": "none"}, "notes_on_the_results": {"notes": ["The basins leave out 8% of the cell, where the density is under 0.001 electrons per bohr³.", "The remaining notes are on the crystal's structure and ground state.", "The crystal's relaxation moved far from the starting structure."]}, "run_times": {"this_property": ["Our DFT code, r²SCAN single point with Bader charges (34 atoms, 108 k-points): 25 s on 16 vCPUs (AMD EPYC)."]}}